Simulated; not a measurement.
{"formula": "BaFeSn2F8", "space_group": "P-1", "property": "effective masses", "method": {"name": "r²SCAN+U without spin–orbit coupling or phonons, as the bare bands' conductivity masses, averaged over each edge's carriers at 300 K", "program": "The DFT code and BoltzTraP2 26.3.1"}, "notes": ["A carrier's mass is the harmonic mean over directions.", "The distance to the next band is the least at one k-point, among the states within 0.1 eV of the edge.", "A density-of-states mass is that of one band with both spins which would hold as many carriers.", "The moments are held in their order, which a real crystal may have lost at 300 K. Another order, even of nearly the same energy, can halve or double a heavy mass.", "Values are capped at 50 mₑ. A heavier mass is only rough, and the interpolation's noise can make it far too light.", "These masses can depend strongly on the U, and with the same U two codes differed by a quarter in one of our tests. Real carriers in such a crystal may hop as small polarons, which are left out.", "Coordinates of k are in the reciprocal axes of the conventional cell.", "The remaining notes are on the crystal's structure and ground state.", "In our tests on five chlorides and bromides, the gap in r²SCAN with a U was up to 1.5 eV too narrow. We have tested no fluoride, whose gap may be several eV too narrow.", "r²SCAN+U can choose the wrong magnetic order, or give one to a crystal that really has none."], "caution": "Some of these results are doubtful; see the notes after them.", "values": {"electron_mass_mₑ": 1.1, "electron_masses_by_direction_mₑ": {"at 20° from the normal to the ac plane": 0.73, "at 14° from [1−11]": 0.85, "at 18° from [10−1]": 4.4}, "electron_density_of_states_mass_mₑ": 1.1, "effective_density_of_conduction_states_at_300_K_per_cm3": 2.8e+19, "conduction_bottom_at": "Γ", "distance_to_the_next_conduction_band_of_its_spin_eV": 0.56, "distance_to_the_conduction_bottom_of_the_other_spin_eV": 0.05, "hole_mass_mₑ": "over 50", "hole_masses_by_direction_mₑ": {"at 9° from a": 34, "at 9° from b": "over 50", "normal to the ab plane": "over 50"}, "hole_density_of_states_mass_mₑ": 15, "effective_density_of_valence_states_at_300_K_per_cm3": 1.5e+21, "valence_top_at": "zone-boundary point k = (0.5, 0, −0.5)", "distance_to_the_next_valence_band_of_its_spin_eV": 0.73, "distance_to_the_valence_top_of_the_other_spin_eV": 0.61}, "structure": {"cell": {"a": 4.797, "b": 5.232, "c": 7.884, "alpha": 90.58, "beta": 98.59, "gamma": 89.96}, "sites": [["Ba", "1a", 0, 0, 0], ["Fe", "1b", 0, 0, 0.5], ["Sn", "2i", 0.4357, 0.5241, 0.2642], ["F", "2i", 0.1882, 0.2357, 0.7153], ["F", "2i", 0.186, 0.1522, 0.3196], ["F", "2i", 0.3034, 0.6743, 0.5466], ["F", "2i", 0.435, 0.7513, 0.9097]], "relaxed_in": "r²SCAN+U (U = 2.5 eV on Fe)", "starting_structure": "a calculated one from the Alexandria database"}, "ground_state": {"method": "r²SCAN+U", "program": "dft", "energy_above_hull_meV_per_atom": 79, "magnetic_order": "ferromagnetic", "kind_of_order_is_decided_in_this_method": false}, "notes_on_the_results": {"notes": ["Holes, whose edge lies at the zone-boundary point k = (0.5, 0, −0.5): 33.7 mₑ at 9° from a, 83 at 9° from b and 1000 normal to the ab plane, with a harmonic mean of 70. Their density-of-states mass, that of one band with both spins which would hold as many carriers as all their valleys do, is 15.3 mₑ. At the edge's own wavevector, the next band of its spin lies 0.92 eV lower. Among the states within 0.1 eV of the edge, that vertical distance falls to about 0.73 eV. The other spin's edge lies about 0.61 eV lower.", "The remaining notes are on the crystal's structure and ground state.", "The magnetic order is undecided, since the lowest states are too close to rank with confidence.", "The gap depends on the order: in r²SCAN+U and on the same k-points, another state, with opposed spins and no net moment, has a gap that is 0.07 eV wider."], "on_the_method": {"known_error": "We have no test on magnets or on bands as narrow as its holes', whose masses depend strongly on the functional and the U, and whose real carriers often hop as small polarons."}}, "run_times": {"this_property": ["r²SCAN+U single point with band energies, 6 runs (12 atoms, 192 k-points, spin-polarised): from 17 s (bands at 1 k-point) to 65 s (bands at 320 k-points) on 16 vCPUs (AMD EPYC), summing to 4.0 min.", "BoltzTraP2, band interpolation and Boltzmann transport (12 atoms, 3 bands, 671 irreducible k-points): 8 s on 4 vCPUs (Intel Xeon).", "Together these used 65 vCPU-minutes."]}}